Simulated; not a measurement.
{"compound": "C9H27B3N6", "formula": "C9H27B3N6", "g_per_mol": 251.8, "smiles": "CN(C)B1N(C)B(N(C)C)N(C)B(N(C)C)N1C", "crystal": "The start is a measured structure (at 173 K, Rodriguez and Borek, 2006, doi:10.1107/S1600536806026560; COD 2209839). As it's used here, it's in P-1 and is made of molecules, with 2 C9H27B3N6 in a primitive cell.", "method": "Plane-wave PAW DFT in VASP 6.6.1, at 520 eV, without spin–orbit coupling. rev-vdW-DF2 relaxed the crystal, with its cell and in its starting symmetry unless a mode at Γ proved clearly unstable, and the free molecule. r²SCAN-D4, r²SCAN+rVV10 and, in all but the dearest crystals, PBE0-D4 are single points on those structures. The compound is taken to stay this crystal and to evaporate whole: melting, other crystal forms, the loss of a ligand and decomposition weren't calculated, so a value doesn't show that it can be sublimed. Each molecule is in a cube that keeps it over 9 Å from its images, with a dipole correction. The crystal's k-mesh is 2×2×2 for its energies, in a primitive cell of 8.8×10.0×10.1 Å. PBE0's exact exchange is cut off at 7 Å in both phases. No larger or smaller molecule was tried in the vapour. Every method shares rev-vdW-DF2's harmonic vibrations. The crystal has no thermal expansion or disorder, which overstates the entropy of sublimation and the pressure. The gas is ideal, with one conformer and any mirror image. Above its melting point the real pressure is the liquid's, which is lower. The vibrations come from finite differences, of 0.007 Å in the gas and 0.007 Å in the crystal, in a cell of 270 atoms at one k-point, with Phonopy and no dipole–dipole correction. Imaginary modes count as real, and none as under 8 cm⁻¹. By our own approximation, each group that can turn has a weak further spring, so that its entropy tends to a free rotor's and doesn't grow without limit.", "known_errors": ["In a check against measurements, rev-vdW-DF2 met our marks for enthalpies and temperatures, but missed our mark for changes between like compounds. They're mostly halides, carbonyls, cyclopentadienyls and β-diketonates, with no amide or alkoxide. Some vibrations, single points and gases' shapes were redone after its first scores.", "On 69 measured crystals the enthalpy's mean error was 13% in rev-vdW-DF2, 13% in r²SCAN-D4, 19% in r²SCAN+rVV10 and 11% in PBE0-D4, with biases of +8%, +3%, +17% and +3%. Part of that is the measurements', as two of one compound differ by 13% on average, in the 39 that have several. In rev-vdW-DF2 the change between 92 like pairs was off by 14 kJ/mol (81% of its mean size), with the right sign in 40 of the 53 changes of 10 kJ/mol or more.", "On 29, the kelvins at which a measured pressure is reached were off by 8%, 12%, 8% and 12%, in that order of methods, and the pressures by a mean 1.0, 1.6, 1.0 and 1.7 powers of ten. For the 16 metal-organics, hypothetical packings included, log10 of the calculated pressure over the measured one averaged +1.2, +1.9, +0.1 and +2.4, and 9 M(acac)3's entropies of sublimation were 12 to 20% too high, which r²SCAN+rVV10's high enthalpies offset.", "Hypothetical packings were off by 24% in 25 enthalpies and 15% in 6 temperatures, in rev-vdW-DF2. The worst temperature, ZrBr4's, was off by -44%.", "A second DFT program, our DFT code, repeated 44 early crystals' static energies on the same structures. It differed by a mean 1.5% in r²SCAN+rVV10, but was always lower in rev-vdW-DF2: by 4 to 7% for compounds with carbon, and by up to 18% for halides.", "In small crystals, 680 eV (six tested) or finer grids (five) moved the static energies by 0.6% at most. Another 3 Å on the least vacuum and the mesh's least repeat (eleven) moved them by up to 0.3%, or 2% in SbI3. A larger cell for the vibrations moved six crystals' entropies by up to 1.6%, and their lowest optical modes by up to 7%, but in 39 whose first cell had forces of over 0.04 eV/Å it moved the entropy by up to 6%, and in 17 of those a low mode by 10 to 58%. ", "For a random 30 early molecules of over 35 atoms, a longer search of the gas's shapes, from another seed, gained at most 0.6 kJ/mol (0.3% of the static energy). "], "spin": {"net_unpaired_electrons": "0", "about": "No other spin of the crystal's own molecule was calculated."}, "sublimation": [{"change": "C9H27B3N6, crystal → C9H27B3N6, gas", "static_energy_kJ_per_mol": {"rev-vdW-DF2": 119.6, "r²SCAN-D4": 108.1, "r²SCAN+rVV10": 124.8, "PBE0-D4": 96.5, "range": "28.3 kJ/mol, 25% of their mean size"}, "enthalpy_at_298_K_kJ_per_mol": {"rev-vdW-DF2": 115.0, "r²SCAN-D4": 103.5, "r²SCAN+rVV10": 120.2, "PBE0-D4": 91.9, "range": "28.3 kJ/mol, 26% of their mean size"}, "entropy_at_298_K_and_1_bar_J_per_mol_K": 235, "zero_point_change_kJ_per_mol": -4.4}], "vapour_pressure_over_the_crystal": {"°C": [25, 75, 125, 175], "log10_Pa": {"rev-vdW-DF2": [0.0], "r²SCAN-D4": [-0.9, 1.7, 3.7, 5.1], "r²SCAN+rVV10": [-0.8, 1.5, 3.2], "PBE0-D4": [1.2, 3.5, 5.2, 6.5]}, "K_at_which_it_is_133_Pa_(1_Torr)": {"rev-vdW-DF2": 397, "r²SCAN-D4": 357, "r²SCAN+rVV10": 416, "PBE0-D4": 317, "range": "99 K, 27% of their mean size"}}, "parts_of_the_first_static_energy_kJ_per_mol": {"parting_the_rigid_molecules_in_rev-vdW-DF2": 121.9, "their_relaxing_in_the_gas_in_rev-vdW-DF2": -2.3, "the_D4_term_of_r²SCAN-D4": 70.5, "the_D4_term_of_PBE0-D4": 112.6}, "in_rev-vdW-DF2": {"mean_bonds_Å": {"measured": {"B–N": 1.444}, "relaxed_crystal": {"B–N": 1.451}, "gas": {"B–N": 1.451}}, "crystal": {"density_g_per_cm3": 1.157, "short_contacts_between_molecules_Å": {"H···H": 2.0, "B···H": 2.79, "C···B": 3.54}, "lowest_optical_modes_at_Γ_cm-1": "33 45 51 57 61 65 68 69 74 81 92 93", "space_group": "P-1", "hall_symbol": "-P 1", "cell_Å_and_degrees": [8.825, 9.963, 10.061, 119.13, 100.821, 99.877], "fractional_sites": "N 0.2800 0.7009 0.1691; N 0.2062 0.8222 0.0107; N 0.2375 0.9706 0.3038; N 0.2099 0.5345 0.8674; N 0.2687 0.8280 0.4519; N 0.3017 0.1274 0.1751; C 0.3758 0.6021 0.1899; C 0.0946 0.7983 0.8674; C 0.1533 0.0713 0.4062; C 0.2477 0.5291 0.7310; C 0.1584 0.3760 0.8445; C 0.2100 0.6795 0.4459; C 0.3300 0.9693 0.6142; C 0.3493 0.2833 0.3252; C 0.3172 0.1389 0.0387; B 0.2309 0.6836 0.0138; B 0.2612 0.8334 0.3102; B 0.2507 0.9771 0.1638; H 0.3025 0.4875 0.1684; H 0.4597 0.6702 0.3136; H 0.4482 0.5712 0.1070; H 0.1541 0.8123 0.7856; H 0.0239 0.8842 0.9012; H 0.0080 0.6756 0.7978; H 0.0831 0.1189 0.3461; H 0.2339 0.1753 0.5240; H 0.0670 0.9975 0.4292; H 0.3025 0.6517 0.7601; H 0.1396 0.4685 0.6227; H 0.3358 0.4614 0.6979; H 0.2585 0.3220 0.8449; H 0.0624 0.2917 0.7277; H 0.1068 0.3823 0.9380; H 0.1470 0.5788 0.3214; H 0.1219 0.6907 0.5133; H 0.3084 0.6479 0.4998; H 0.4165 0.9485 0.6922; H 0.2323 0.9993 0.6683; H 0.3962 0.0746 0.6164; H 0.2511 0.3400 0.3404; H 0.4522 0.3678 0.3301; H 0.3884 0.2703 0.4275; H 0.4206 0.2443 0.0791; H 0.3410 0.0312 0.9504; H 0.2080 0.1530 0.9780"}, "gas": {"C9H27B3N6": {"search": "The learned potential OrbMol-v2 relaxed 32 shaken starts, with any groups turned, and no other isomer tried. DFT relaxed the shape that it has in the crystal's start, and the potential's lowest. They ended within 0.3 kJ/mol.", "dipole_D": 0.76, "symmetry_within_0.3_Å": {"symmetry_number": 1}, "lowest_modes_cm-1": "50 51 66 69 104 109 131 142 148 153 167 188", "structure_Å": "N -1.354 0.097 0.198; N 0.730 0.969 -0.840; N 0.826 -0.960 0.757; N -1.419 2.248 -1.115; N -1.229 -1.593 2.064; N 2.505 -0.809 -1.127; C -2.774 -0.177 -0.048; C 1.554 2.160 -1.087; C 1.729 -1.374 1.839; C -1.129 2.866 -2.394; C -2.534 2.865 -0.426; C -2.338 -1.096 2.854; C -0.841 -2.945 2.416; C 3.151 -2.068 -0.789; C 3.059 -0.206 -2.330; B -0.686 1.123 -0.587; B -0.589 -0.824 1.025; B 1.378 -0.285 -0.426; H -3.460 0.355 0.635; H -2.973 -1.254 0.063; H -3.041 0.119 -1.074; H 1.679 2.416 -2.154; H 2.562 2.024 -0.664; H 1.099 3.034 -0.595; H 2.706 -0.876 1.737; H 1.921 -2.462 1.884; H 1.303 -1.081 2.811; H -0.393 2.271 -2.949; H -0.743 3.901 -2.293; H -2.048 2.919 -3.011; H -3.497 2.727 -0.960; H -2.370 3.956 -0.326; H -2.636 2.451 0.586; H -2.513 -0.034 2.642; H -2.115 -1.191 3.934; H -3.280 -1.652 2.664; H -1.724 -3.614 2.398; H -0.401 -3.015 3.432; H -0.115 -3.336 1.693; H 4.139 -1.925 -0.309; H 3.314 -2.660 -1.707; H 2.519 -2.659 -0.119; H 3.232 -0.988 -3.091; H 2.361 0.523 -2.754; H 4.029 0.296 -2.148"}}}, "run_times": ["r²SCAN single point on a molecule, to choose its spin, in VASP (45 atoms): 61 s on 16 vCPUs (AMD EPYC).", "rev-vdW-DF2 relaxation of a crystal and its cell in VASP (90 atoms): 496 s on 16 vCPUs (AMD EPYC).", "rev-vdW-DF2 force constants of a crystal by finite differences in VASP, 9 runs (270 atoms): 1,923 to 5,189 s each on 32 vCPUs (AMD EPYC, Intel Xeon).", "phonons and free energies from the force constants, in Phonopy (90 atoms): 4 s on 4 vCPUs (AMD EPYC).", "single points on a crystal, up to r²SCAN+rVV10, in VASP (90 atoms): 310 s on 16 vCPUs (AMD EPYC).", "single points on a crystal, up to PBE0, in VASP (90 atoms): 2,087 s on 16 vCPUs (AMD EPYC).", "rev-vdW-DF2 single point on a molecule in its crystal's shape, in VASP (45 atoms): 191 s on 16 vCPUs (AMD EPYC).", "a search of a molecule's shapes, with the learned potential OrbMol-v2 (45 atoms): 83 s on 8 vCPUs (Intel Xeon).", "rev-vdW-DF2 relaxation of a molecule in VASP, 2 runs (45 atoms): 410 to 491 s each on 16 vCPUs (AMD EPYC).", "rev-vdW-DF2 force constants of a molecule by finite differences in VASP, 4 runs (45 atoms): 1,591 to 2,270 s each on 16 vCPUs (AMD EPYC, Intel Xeon).", "single points on a molecule, up to r²SCAN+rVV10, in VASP (45 atoms): 427 s on 16 vCPUs (AMD EPYC).", "single points on a molecule, up to PBE0, in VASP (45 atoms): 458 s on 16 vCPUs (AMD EPYC)."]}